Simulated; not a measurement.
{"formula": "In5BrCl4", "space_group": "I4/m", "property": "orbital make-up of the electronic states", "method": {"name": "r²SCAN+rVV10, with Löwdin's projections of the states", "program": "our DFT code", "known_error": "In our tests on 61 crystals, our DFT code and VASP agreed within 0.05 eV on a centre and 1 point on a share nine times in ten, but another choice of orbitals often changes a share by 10 to 60% of itself, and typically moves a centre by 0.1 eV, or by 0.3 for an early metal's d and 0.7 for a metal's p."}, "notes": ["Our DFT code projects the states on free atoms' orbitals, made orthogonal by Löwdin's method, and our own script averages over energy, so counts and shares are approximate.", "A shell's centre is the mean energy of the middle 80% of its filled states, over all its element's atoms, and its marks are the means around their 10% and 90% points. Its count includes its share of the bonds, so a formally empty shell has one too.", "Energies are from the valence-band top, and states are counted down to −17 eV. A shell may have gaps between its marks, so its centre is a mean and needn't be a level. Weight in a distant band can pull a mark far out, and the centre too.", "The shares of the highest filled and the lowest empty state are means over any states that are degenerate with them. Those within 0.3 eV can differ, since a flatter band nearby can outweigh that state.", "The rest of the states lies in shells that aren't named, such as most elements' outer s, or in no orbital, as between the atoms.", "These states are calculated without spin–orbit coupling, which would split Br 4p and In 5p.", "The remaining notes are on the crystal's structure and ground state.", "The gap of a halide in r²SCAN+rVV10 is typically 25 to 35% too narrow, by our tests."], "structure": {"cell": {"a": 10.121, "c": 6.221}, "sites": [["In", "2a", 0, 0, 0], ["In", "8h", 0.1807, 0.4014, 0], ["Br", "2b", 0, 0, 0.5], ["Cl", "8h", 0.1381, 0.7276, 0]], "relaxed_in": "r²SCAN+rVV10", "starting_structure": "a calculated one from the Alexandria database"}, "values": {"filled_shells": {"In 5s": {"electrons_per_atom": 1.9, "centre_eV": -3.21, "lower_mark_eV": -5.7, "upper_mark_eV": -0.9}, "In 5p": {"electrons_per_atom": 0.8, "centre_eV": null, "lower_mark_eV": null, "upper_mark_eV": -1.8}, "Br 4p": {"electrons_per_atom": 5.3, "centre_eV": -3.37, "lower_mark_eV": -5.0, "upper_mark_eV": -1.7}, "Cl 3p": {"electrons_per_atom": 5.4, "centre_eV": -3.84, "lower_mark_eV": -5.4, "upper_mark_eV": -1.9}}, "shares_within_0.3_eV_of_the_valence_band_top_percent": {"In 5s": 52, "Br 4p": 23, "Cl 3p": 18, "In 5p": 4, "the rest": 2}, "shares_within_0.3_eV_of_the_conduction_band_bottom_percent": {"In 5p": 80, "In 5s": 4, "Cl 3p": 4, "Br 4p": 1, "the rest": 12}, "shares_of_the_highest_filled_state_percent": {"In 5s": 53, "Br 4p": 24, "Cl 3p": 20, "In 5p": 1, "the rest": 1}, "shares_of_the_lowest_empty_state_percent": {"In 5p": 80, "Cl 3p": 3, "In 5s": 3, "the rest": 14}}, "ground_state": {"method": "r²SCAN+rVV10", "program": "our DFT code", "energy_above_hull_meV_per_atom": 85, "magnetic_order": "none"}, "notes_on_the_results": {"notes": ["Part of In 5p lies far down, among the s bands, which pull its lower mark down to −15.9 eV, and can pull its centre too, which comes out at −5.48 eV, so neither is given as a value."]}, "run_times": {"this_property": ["Our DFT code, r²SCAN+rVV10 single point with density of states (10 atoms, 5×5×5 k-mesh, 11×11×11 k-mesh for the density of states): 37 s on 16 vCPUs (Intel Xeon)."]}}